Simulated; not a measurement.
{"formula": "Ba2MnTeO6", "space_group": "Fm-3m", "property": "quasiparticle band gap", "method": {"name": "G₀W₀ from r²SCAN, without phonons or spin–orbit coupling, but for the values that name the coupling", "program": "VASP 6.6.1", "known_error": "In our tests on 16 magnetic insulators of 3d metals, G₀W₀ from r²SCAN missed the measured gap, mostly an optical one, by 0.35 eV on average and by 1.1 at worst, and was usually too narrow."}, "notes": ["The d orbitals of Mn are filled as in the ground state, but neither r²SCAN nor G₀W₀ has a U.", "Whether the gap is direct is judged in the zone of the magnetic cell, which is twice as large as the crystal's primitive cell and folds its bands.", "VASP gives the quasiparticle levels, in the ground state's magnetic order, and our own scripts extrapolate them in k-points and basis and interpolate them between k-points.", "The remaining notes are on the crystal's structure and ground state.", "r²SCAN+U can choose the wrong magnetic order, or give one to a crystal that really has none."], "caution": "Some of these results are doubtful; see the notes after them.", "structure": {"cell": {"a": 8.233}, "sites": [["Ba", "8c", 0.25, 0.25, 0.25], ["Mn", "4a", 0, 0, 0], ["Te", "4b", 0.5, 0.5, 0.5], ["O", "24e", 0.264, 0, 0]], "relaxed_in": "r²SCAN+U (U = 1.7 eV on Mn)", "starting_structure": "a measured one from the Crystallography Open Database"}, "values": {"band_gap_eV": 2.26, "gap_type": "direct, or nearly so", "least_direct_gap_eV": 2.26, "numerical_error_eV": 0.16, "band_gap_with_spin_orbit_eV": 2.27, "band_gap_in_r²SCAN_eV": 1.03, "quasiparticle_weight_at_valence_top": 0.74, "quasiparticle_weight_at_conduction_bottom": 0.81}, "ground_state": {"method": "r²SCAN+U", "program": "our DFT code", "energy_above_hull_meV_per_atom": 0, "band_gap_eV": 1.56, "band_gap_with_spin_orbit_eV": 1.57, "magnetic_order": "antiferromagnetic"}, "notes_on_the_results": {"notes": ["Other k-points, in another valley or along a flat band, lie so near an edge in energy that whether the gap is direct is too close to tell.", "By their charge within the atoms' spheres, the states at the top are 62% Mn d and 30% O p, and those at the bottom 27% Te s, 21% O p and 13% O s. At the k-points that were calculated, the lowest empty level with 35% or more of its charge in d orbitals lies 3.04 eV above the bottom. It has 69% in them, with most on Mn. In r²SCAN that margin is 2.30 eV. The bands are mixed, so counting d levels from another share moves G₀W₀'s margin, to 1.71 eV from 30%. In these runs r²SCAN's own gap is 1.03 eV. The electrons' permittivity ε∞, in the RPA on r²SCAN's orbitals, is 4.4 on the finest mesh. The quasiparticles' weights Z are 0.74 at the top and 0.81 at the bottom.", "Convergence: meshes of 2, 8 and 18 k-points, with the screening and the empty bands cut off at 100 eV, put the two edge states 2.31 eV apart. Extrapolating the mesh changes that by −0.01 eV, and extrapolating the basis by −0.04 eV. These steps are numerical, and only their sum is G₀W₀'s gap. The basis's effect was found on a coarse mesh, in the chemical cell with parallel spins, with cutoffs of up to 390 eV, and carried to these states by a fit on their orbitals. The gap's numerical error is about ±0.16 eV, mostly from the basis.", "With spin–orbit coupling and the spins along c, the gap is 2.27 eV and the lowest empty d level lies 3.02 eV above the bottom. The shifts are those of like states in self-consistent r²SCAN+U, at the edges' k-points and others near them in energy. That run has a U of 4 eV, starts from the collinear filling of the d orbitals, and tries no other."]}, "run_times": {"this_property": ["Our DFT code, r²SCAN+U single point with band energies (20 atoms, 150 k-points, bands at 4 k-points, spin-polarised): 11 s on 16 vCPUs (AMD EPYC)."]}}